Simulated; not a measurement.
{"property": "capture of carriers at a defect's level", "host": "monoclinic HfO₂", "formula": "HfO2", "space_group": "P2_1/c", "defect": "Ca on a site of Hf next to Sr on a site of Hf", "symbol": "Ca_Hf–Sr_Hf", "level": "(-2/-3)", "method": "Every value is calculated by DFT, and not measured, in our plane-wave PAW DFT code. Each is under its method's name: the screened hybrid HSE06; DD-r²SCAN, which is r²SCAN with a share of 1/ε∞ = 0.22 of unscreened exact exchange; the middle-range hybrid HISS; or plain r²SCAN, whose gap is too narrow. The cell has 144 sites, on r²SCAN's lattice, with one mean-value k-point and smooth cutoffs centred on 510 eV (HSE06 and HISS) and 540 eV (DD-r²SCAN and r²SCAN). Each charge's start came from a search of many sites, shapes and spins in r²SCAN and HSE06, on an earlier build, or from further HSE06 relaxations that bettered it. HSE06 relaxed those starts. To find two states that a downhill path joins, one charge's structure is then given the other charge and relaxed. Each method relaxed both states at those spins, and followed each along the line through the minima, with closed shells kept unpolarised. Lower electronic states were searched for at both minima's structures, and not at the other points. The points take a looser SCF tolerance than the default, which moved a test's energy by under 0.2 meV. Where the carrier leaves its orbital on the defect, the difference of the two curves is extended as a straight line. Levels have Kumagai and Oba's correction (Phys. Rev. B 89, 195205), and count from that method's own band edges. The ions beyond the cell are added, as a second vibration that a point charge displaces, to the relaxation energies, Huang–Rhys factors, light, barriers and cross-sections. Cross-sections follow Alkauskas, Yan and Van de Walle (Phys. Rev. B 90, 075202), on each method's anharmonic curves. All take HSE06's electron–phonon coupling with the bands within 26 meV of the edge, uncorrected for the cell's charge, and a point charge's Sommerfeld factor at HSE06's harmonic mean mass. That analysis is by our own code. There is no spin–orbit coupling, dispersion term, vibrational entropy or narrowing of the gap by vibrations.", "lab_check": {"result": "This kind missed most of the marks that were set before it was compared with measurements. Only its levels passed. The figures are HSE06's, mostly for Si, Ge and GaN, and no gate oxide or silicon nitride was checked.", "levels": "Passed in HSE06 and DD-r²SCAN, and missed in the other two. 55 of 57 were found, and missed by 0.13 eV on average (10% of the gap), and by up to 0.67. DD-r²SCAN's missed by 0.13, HISS's by 0.18 and r²SCAN's by 0.28. Differences within a host missed by 0.14 eV, which is 90% of their mean size, though those over 0.2 eV had the right sign in 93% of pairs. The only three in oxides (Ga₂O₃ and ZnO) were all about 0.4 eV too shallow (34 to 71% of their depth). HSE06's gaps of GaN and AlN are 8% too narrow, and the other hybrids' 5 to 16% too wide. Oxides' gaps may be further off.", "relaxation_energies": "Missed. 20 were too large by 0.17 eV on average (53% of the measured mean), as an offset and not a factor, and the other hybrids' were larger still. In GaN about 0.07 eV of that comes from how the measured ones are defined. Changes within a host were good to 28%, and those over 0.1 eV had the right sign in 96% of pairs. Ten phonon energies were 37% too low, largely as they leave out the ions beyond the cell.", "light": "Missed. All 16 energies were too low, by 0.45 eV on average (17%; DD-r²SCAN's missed by 12% and HISS's by 11%) and by up to 1.3 in ZnO, though changes over 0.2 eV within a host all had the right sign. Ten widths in GaN were within 11% on average, but their order was unreliable.", "cross_sections": "Missed badly. 30 of 44 got a value. The 16 that release under three times their relaxation energy were off by a median factor of 10, and by up to 10⁵. The other 14 were off by a median factor of about 6,000, and by up to 10¹⁰ or more, nearly all too low, as were all 7 at attractive centres.", "barriers": "Missed. The cross-sections' own had a value for only 11, which missed by 0.02 eV on average, or as much as their size. Of the 16 classical barriers on the curves, 8 were under 0.1 eV, and the rest were 0.12 to 2.3 eV. So a high barrier or a small cross-section here doesn't show that the real capture is slow."}, "known_error": "A random sample, of 69 levels of 25 defects, was repeated in HSE06 in a cell about twice as large, at one k-point. In gaps over 2 eV the levels moved by 0.3% of the gap on average, the relaxation energies by 1.5% of their mean and the barriers by 5% of theirs. In narrower gaps those were 1.3%, 7% and 27%, the last mostly in a few cases. Cross-sections typically moved under twofold, but at worst by over 10⁵ (in Ge). By the later, fuller set of those repeats, about one in nine distances between the minima, and one in seven Huang–Rhys factors, moved by 10% or more. Searching 26 crossings in all coordinates changed their barriers by about 20% of their mean, and lowered 5 by over 0.1 eV. In a small cell, VASP's HSE06 repeated 172 sums of the two relaxation energies to 0.3% of their mean in the wider gaps, and to 0.5% in the narrower. In one more it ended in another electronic state, and was 55% higher. A barrier that rests on an extended curve is rough. Searching 61 defects again, with three times the random moves, found a lower state at 7 of their 183 stable charges (4%).", "definitions": "Q is the mass-weighted distance along the straight line from the higher charge's minimum (x = 0) to the lower's (x = 1). A charge's relaxation energy is its energy at the other's structure above its own minimum. Its phonon energy is from the cell's curvature along Q about that minimum, and its Huang–Rhys factor counts the phonons in its relaxation. A barrier on the curves is the least classical energy at which the two states meet, with the carrier at its band's edge. Tunnelling or a crossing off the line can make a real activation energy far lower, and a repulsive centre's field adds to it. Marcus's is (released − λ)²/4λ, for the mean relaxation energy λ, where the two are within twofold. A capture is inverted if it releases more than the final charge's relaxation energy. Light's energies are vertical ones, between the level and that band's edge. They're given where they lie in the gap and both charges keep the carrier on the defect, and don't show that it glows. A width is at half height, for a Gaussian. It takes one vibration along the line for all those in the cell, and so is narrower than they would give wherever soft and stiff ones both take part. A cross-section is for direct capture by many phonons alone, into one final structure, and is the coefficient over √(3kT/m), with the density-of-states mass. It leaves out capture through excited or hydrogen-like states, other vibrations, Auger capture and light, so a real one can be far larger. The carrier is taken to be in its band, though many oxides trap holes by themselves. A host's atom between the sites, with an empty site beside it, has sometimes just swung aside by about 1 Å, with its bonds whole. A small v is a vacancy.", "notes_with_values_in_HSE06_unless_they_name_another_method": ["In this host HSE06 traps a hole with no defect, about 0.11 eV from its band's edge. So a defect binds one only by as much as its level is deeper than that.", "Some of these results are doubtful; see the notes after them."], "band_gap_eV": {"HSE06": 5.72, "DD-r²SCAN": 6.58, "HISS": 6.58, "r²SCAN": 4.59}, "level_above_valence_band_eV": {"HSE06": 1.93, "DD-r²SCAN": 2.19, "HISS": 2.48, "r²SCAN": 0.94}, "distance_between_the_minima_u½Å": {"HSE06": 4.28, "DD-r²SCAN": 4.47, "HISS": 4.63, "r²SCAN": 4.33}, "longest_move_of_an_atom_Å": {"HSE06": 0.46, "DD-r²SCAN": 0.48, "HISS": 0.52, "r²SCAN": 0.44}, "part_of_each_relaxation_energy_from_ions_beyond_the_cell_eV": 0.28, "states": [{"charge": -2, "net_spin_μB": 0, "structure_in_HSE06": "One Ca lies 0.34 Å from a 7-fold site of Hf, with 7 O at 2.14 to 2.57 Å. One Sr lies 0.38 Å from a 7-fold site of Hf, with 7 O at 2.26 to 2.62 Å. Those two atoms are 3.78 Å apart. Of the host's other atoms, these have drawn together: Hf–O from 3.57 to 2.71 Å and O–O from 2.53 to 1.47 Å.", "relaxation_energy_eV": {"HSE06": 2.32, "DD-r²SCAN": 2.48, "HISS": 3.07, "r²SCAN": 1.25}, "phonon_energy_meV": {"HSE06": 55, "DD-r²SCAN": 54, "HISS": 58, "r²SCAN": 49}, "Huang_Rhys_factor": {"HSE06": 40.0, "DD-r²SCAN": 44.0, "HISS": 52.0, "r²SCAN": 23.0}}, {"charge": -3, "net_spin_μB": 1, "structure_in_HSE06": "One Ca lies on a 7-fold site of Hf, with 7 O at 2.18 to 2.52 Å. One Sr lies on a 7-fold site of Hf, with 7 O at 2.28 to 2.50 Å. Those two atoms are 3.85 Å apart. Of the host's other atoms, these have drawn together: Hf–O from 3.57 to 2.82 Å.", "relaxation_energy_eV": {"HSE06": 4.2, "DD-r²SCAN": 4.36, "HISS": 4.67, "r²SCAN": 3.85}, "phonon_energy_meV": {"HSE06": 33, "DD-r²SCAN": 32, "HISS": 31, "r²SCAN": 31}, "Huang_Rhys_factor": {"HSE06": 120.0, "DD-r²SCAN": 130.0, "HISS": 140.0, "r²SCAN": 120.0}}], "electron_capture": {"reaction": "Ca_Hf–Sr_Hf(-2) + e⁻ → Ca_Hf–Sr_Hf(-3)", "centre": "repulsive", "energy_released_eV": {"HSE06": 3.79, "DD-r²SCAN": 4.39, "HISS": 4.09, "r²SCAN": 3.64}, "barrier_on_the_curves_eV": {"HSE06": 0.01, "DD-r²SCAN": 0.0, "HISS": 0.03, "r²SCAN": 0.0}, "Marcus's_barrier_eV": {"HSE06": 0.02, "DD-r²SCAN": 0.07, "HISS": 0.0}, "no_cross_section": "No usable electron–phonon coupling was obtained."}, "hole_capture": {"reaction": "Ca_Hf–Sr_Hf(-3) + h⁺ → Ca_Hf–Sr_Hf(-2)", "centre": "attractive", "energy_released_eV": {"HSE06": 1.93, "DD-r²SCAN": 2.19, "HISS": 2.48, "r²SCAN": 0.94}, "barrier_rests_on_an_extended_curve_in": "r²SCAN", "barrier_on_the_curves_eV": {"HSE06": 0.06, "DD-r²SCAN": 0.03, "HISS": 0.07, "r²SCAN": "0.1 to 0.3, by where the extension begins"}, "Marcus's_barrier_eV": {"HSE06": 0.14, "DD-r²SCAN": 0.11, "HISS": 0.12}, "absorbed_light_that_frees_the_carrier_eV": {"DD-r²SCAN": 6.55}, "doubts_on_the_cross_section": "A value over 1.4e-14 cm² passes what s-wave scattering allows at 300 K, so it only shows that the capture is very fast.", "direct_multiphonon_cross_section_at_300_K_cm²": {"HSE06": 1e-13, "DD-r²SCAN": 2.9e-13, "HISS": 4.1e-14}, "its_range_among_the_hybrids_in_decades": 0.8, "in_HSE06": {"coupling_eV_per_u½Å": 0.013, "coupling_taken_at": "Ca_Hf–Sr_Hf(-2)", "Sommerfeld_factor_at_300_K": 45.0, "coefficient_at_300_K_cm³_per_s": 6.6e-07, "cross_section_cm²": {"150 K": 1.4e-13, "450 K": 8.7e-14}, "its_activation_energy_near_300_K_eV": -0.01}}, "agreement_between_methods": {"the_level_lies": {"in the gap's lower half": "HSE06, DD-r²SCAN, HISS and r²SCAN"}, "the_lower_barrier_on_the_curves_is": {"neither, within 0.05 eV or both too high": "HSE06, DD-r²SCAN and HISS"}, "the_electron's_capture_is": {"not inverted": "HSE06, HISS and r²SCAN", "inverted": "DD-r²SCAN"}, "the_hole's_capture_is": {"not inverted": "HSE06, DD-r²SCAN, HISS and r²SCAN"}, "range_of_λ_among_the_hybrids_as_percent_of_its_mean": 17}, "atoms_in_HSE06": {"orbital_that_takes_the_carrier": "By Löwdin's projections at x = 0.5 and one k-point, which can make like atoms differ, it has 47% on O2 (mostly p) and 39% on O11 (mostly p), and 2% on the half of the atoms that is furthest from the defect.", "bonds_and_near_distances_that_change_most_Å_from_-2_to_-3": ["O11–O2 1.465 → 2.137", "O5–Sr1 3.239 → 3.532", "O2–Sr1 2.610 → 2.342", "Hf2–O11 2.381 → 2.138", "O13–Sr1 2.619 → 2.499", "Hf1–O2 2.708 → 2.824"], "columns": "atom | place at x = 0, in Å from the defect's middle | move to x = 1, in Å | moments at x = 0 and 1, in μB | Bader charges likewise", "nearest_atoms": ["Ca1 | -1.33 -1.32 0.27 | -0.01 0.13 -0.12 | 0.00 0.00 | 1.57 1.58", "Sr1 | 1.33 1.32 -0.27 | 0.14 0.09 -0.03 | 0.00 0.04 | 1.62 1.60", "O1 | 0.70 -2.01 0.34 | -0.05 -0.04 0.03 | 0.00 0.00 | -1.38 -1.37", "O2 | -1.08 0.51 -0.86 | 0.33 0.24 0.21 | 0.00 0.62 | -0.73 -0.97", "O3 | -2.56 -2.73 1.37 | 0.04 0.04 -0.03 | 0.00 0.00 | -1.40 -1.40", "O4 | -2.06 -2.58 -1.44 | 0.01 -0.02 0.00 | 0.00 0.00 | -1.41 -1.41", "O5 | -0.40 -0.22 2.00 | -0.07 -0.10 0.09 | 0.00 0.00 | -1.38 -1.36", "O6 | 0.36 3.25 0.42 | 0.04 0.05 -0.01 | 0.00 0.01 | -1.36 -1.35", "O7 | 2.42 -0.04 1.25 | -0.02 -0.01 0.00 | 0.00 0.00 | -1.40 -1.40", "O8 | -2.98 0.15 1.18 | -0.02 0.01 0.00 | 0.00 0.00 | -1.41 -1.41", "O9 | 0.81 2.21 -2.44 | -0.01 0.01 -0.02 | 0.00 0.01 | -1.35 -1.35", "O10 | 2.79 -0.12 -1.57 | 0.03 -0.01 -0.02 | 0.00 0.00 | -1.40 -1.40", "O11 | -2.33 0.19 -1.55 | -0.19 -0.08 -0.10 | 0.00 0.29 | -0.79 -1.23", "O12 | 2.77 2.66 1.39 | 0.03 0.02 0.01 | 0.00 0.00 | -1.40 -1.41", "O13 | 3.22 2.73 -1.40 | 0.04 0.02 -0.02 | 0.00 0.00 | -1.40 -1.41", "Hf1 | -3.48 1.62 -0.28 | 0.04 -0.07 -0.06 | 0.00 0.00 | 2.76 2.77", "Hf2 | -3.09 -1.55 -3.00 | 0.00 0.06 0.04 | 0.00 0.02 | 2.75 2.75"]}, "curves_in_HSE06": {"columns": "x | Q in u½Å | the cell's energy in eV above its own minimum, of Ca_Hf–Sr_Hf(-2) | of Ca_Hf–Sr_Hf(-3). Brackets mark a point that the curve leaves out, as one charge's electrons are changing their state there or before it, and a dash one that wasn't obtained.", "points": ["-0.48 | -2.07 | 2.660 | –", "-0.38 | -1.63 | 1.448 | –", "-0.27 | -1.15 | 0.631 | –", "-0.18 | -0.77 | 0.253 | (4.557)", "0.00 | 0.00 | 0.000 | 3.917", "0.25 | 1.07 | 0.309 | 1.971", "0.50 | 2.14 | 0.954 | 0.750", "0.75 | 3.21 | 1.599 | 0.163", "1.00 | 4.28 | 2.040 | 0.000", "1.22 | 5.24 | (2.308) | 0.108", "1.54 | 6.58 | (2.681) | 0.571", "1.86 | 7.95 | – | 1.374", "2.22 | 9.52 | – | 2.808"]}, "host_crystal": {"primitive_cell_Å": ["5.1136 0.0000 -0.0068", "0.0000 5.1816 0.0000", "-0.8647 0.0000 5.2237"], "supercell_matrix": [[-1, 2, -1], [1, 2, 1], [2, -1, -1]], "nearest_image_Å": 12.4, "means_over_directions_in_r²SCAN": {"optical_permittivity": 4.55, "static_permittivity": 17.6, "mean_longitudinal_optical_phonon_meV": 83}, "masses_of_one_band_and_valley_in_HSE06": {"electron": {"density_of_states": 1.6, "harmonic_mean": 1.3}, "hole": {"density_of_states": 3.1, "harmonic_mean": 2.7}}}, "notes_on_the_results": {"notes_with_values_in_HSE06_unless_they_name_another_method": ["This Ca_Hf–Sr_Hf(-2) lies 0.51 eV above the lowest that was found at that charge, and so is metastable. The level between the two charges' lowest states is at 2.44 eV from the valence band's edge.", "At the other charge's structure Ca_Hf–Sr_Hf(-2) has a lower electronic state than the one whose values are given: by 0.63 eV in HSE06 (net spin 0 μB), 0.79 eV in DD-r²SCAN (net spin 2 μB), 0.85 eV in HISS (net spin 0 μB) and 0.45 eV in r²SCAN (net spin 2 μB).", "Ca_Hf–Sr_Hf(-3) is never the lowest charge (a negative U), by at least 0.22 eV: -2 and -4 are equal at 2.22 eV from the valence band's edge.", "In r²SCAN the relaxation energy of Ca_Hf–Sr_Hf(-2) is from a calculated point that the curves leave out, where the carrier has partly spread. The extended curve passes above it, at 1.47 eV, since the spreading lowers that point and the extension can overshoot."]}, "run_times": ["HSE06 relaxation and search for lower electronic states in our DFT code, 4 runs (144 atoms): 32 to 41 s each on one H100.", "HSE06 in our DFT code: both charges' relaxations, the points of both curves, and the searches for lower electronic states (144 atoms): 282 s on one H100.", "HSE06 relaxation of the perfect supercell, and band edges in the primitive cell, in our DFT code (144 atoms): 19 s on one H200.", "HSE06 electron–phonon couplings with the band edges in our DFT code (144 atoms): 74 s on one H100.", "DD-r²SCAN in our DFT code: both charges' relaxations, the points of both curves, and the searches for lower electronic states (144 atoms): 366 s on one H100.", "DD-r²SCAN relaxation of the perfect supercell, and band edges in the primitive cell, in our DFT code (144 atoms): 17 s on one H200.", "HISS in our DFT code: both charges' relaxations, the points of both curves, and the searches for lower electronic states (144 atoms): 429 s on one H100.", "HISS relaxation of the perfect supercell, and band edges in the primitive cell, in our DFT code (144 atoms): 49 s on one H200.", "r²SCAN in our DFT code: both charges' relaxations, the points of both curves, and the searches for lower electronic states (144 atoms): 1,532 s on 32 vCPUs (AMD EPYC 9755).", "r²SCAN relaxation of the perfect supercell, and band edges in the primitive cell, in our DFT code (144 atoms): 20 s on 32 vCPUs (AMD EPYC)."]}